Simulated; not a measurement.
{"molecule": "tBuNHNH2", "what": "How tert-butylhydrazine ionises, takes up an electron and breaks into ions, in the gas", "formula": "C4H12N2", "smiles": "CC(C)(C)NN", "about": "Each species is calculated as one molecule in vacuum, in its lowest form found. Molecules are chosen to fill series, and some have never been made.", "series": ["The ions of hydrazines, in the gas", "Ions by the loss of CH3 from hydrazines, in the gas", "Ions by the loss of H from hydrazines, in the gas", "Ions by the loss of NH2 from hydrazines, in the gas"], "method": {"program": "PySCF 2.15.1, with density fitting. Our own code converges most of its orbitals, by direct minimisation, moves the atoms, and does some of its sums in a faster order.", "structures": "Relaxed in ωB97X-D3(BJ) and def2-TZVP (def2-SVP on C and H past 12 atoms), with core potentials beyond Kr, and with diffuse s and p functions for an anion. Differences of its forces gave the harmonic vibrations. Hirshfeld's charges and spins rest on spherical, spin-restricted Hartree–Fock atoms in their ground configurations, with fractional fillings.", "search": "A neutral's shapes, conformers and spins were searched with the learned potential OrbMol-v2, and then with DFT. Each ion was relaxed in its likely spins, first in def2-SVP, from the neutral's structure, from forms that the potential proposed and, with up to 8 atoms, from stretched and bent ones. It's the lowest form that any start reached, even if its bonds changed. Other isomers weren't searched for, and may lie lower.", "energies": "Differences of single points on those structures, with all electrons and scalar relativity (X2C), in x2c-TZVPPall with diffuse s, p and d functions (on H, x2c-TZVPall with a diffuse s). Each electronic state is the lowest found in ωB97X-D3(BJ), and the other methods start from it. Open shells are unrestricted, and so is a singlet where that was found to lower it. The main method is ωB97M-V, whose VV10 term is added after convergence, and B2GP-PLYP is a double hybrid. Each species has the spin that is lowest in ωB97M-V, unless all three other functionals put another lower. PBE0, and r²SCAN more so, tend to spread a hole or an extra electron too widely, which makes such ions too stable. An anion counts only if it holds its electron, in ωB97M-V and at its own structure, since the energy of one that doesn't depends on the basis.", "CCSD(T)": "On BHandHLYP's determinant of the same state, in x2c-QZVPPall with diffuse s to f functions (on H, x2c-TZVPPall with diffuse s and p). The empty orbitals are cut to the natural ones with fillings over about 10⁻⁴, and MP2 adds the rest. The valence is correlated, with the outer core of groups 1 to 12 and the filled d shell of groups 13 and 14. It isn't extrapolated to a complete basis.", "shared_terms": "Every method's value includes the same spin–orbit shift, from two-component X2C with Boettger's screening, in a split-valence basis, with 30% exact and 70% non-collinear Slater exchange, whose spin part is scaled where a transition metal's spin would otherwise change. In tests that scaling itself lowered a state by up to 0.14 eV (2% of an ionisation energy), and which states had it isn't recorded. The shift can also miss much of a degenerate level's lowering, which matters most in small radicals of heavy metals. Adiabatic values and thresholds are for 0 K, with the same unscaled zero-point energies. Vertical ones have none. An affinity is positive where the anion lies below the neutral.", "neutrals_whose_search_was_refined_in_PBE0-D3(BJ)_in_dft": ["tBu", "CH3", "NHtBu", "NH2"]}, "checks_against_measurements": ["On 58 measured vertical ionisation energies of main-group molecules (all closed-shell, and mostly halides, hydrides and organics), ωB97M-V is off by a mean of 0.14 eV (1.3%), which passes the limit of 3% that was set beforehand, as do its trends. Its mean signed error is -0.7%, and its largest is 0.64 eV. Its differences between related molecules are 8% off, and 123 of the 123 that are clearly not zero have the right sign. The other methods' mean errors are PBE0-D3(BJ) 2.6% on 58, r²SCAN-D4 3.9% on 58, B2GP-PLYP-D3(BJ) 1.5% on 58, CCSD(T) 0.8% on 57.", "On 34 measured adiabatic ionisation energies of main-group molecules (mostly small hydrides, halides and alkyls, and none of Ga, In, Sn or Zn), ωB97M-V is off by a mean of 0.16 eV (1.6%), which passes the limit of 3% that was set beforehand, as do its trends. Its mean signed error is -1.5%, and its largest is 0.49 eV. Its differences between related molecules are 6% off, and 62 of the 63 that are clearly not zero have the right sign. The other methods' mean errors are PBE0-D3(BJ) 2.0% on 52, r²SCAN-D4 2.6% on 52, B2GP-PLYP-D3(BJ) 1.4% on 52, CCSD(T) 0.7% on 52. Cases that ωB97M-V was probably fitted to don't count for it.", "On 16 measured thresholds of dissociative ionisation (of halomethanes, three hydrides and three carbonyls), ωB97M-V is off by a mean of 0.25 eV (2.1%), which passes the limit of 3% that was set beforehand, as do its trends. Its mean signed error is -2.1%, and its largest is 0.86 eV. Its differences between related molecules are 8% off, and 20 of the 21 that are clearly not zero have the right sign. The other methods' mean errors are PBE0-D3(BJ) 0.8% on 16, r²SCAN-D4 2.1% on 16, B2GP-PLYP-D3(BJ) 4.0% on 16, CCSD(T) 1.0% on 14.", "Vertical affinities and the other thresholds have no check of their own."], "check_of_the_search": "120 of these molecules, of up to 25 atoms, were drawn at random and calculated again from other starts, with twice the search. Of 63 main-group ones, 59 kept their ionisation energies and adiabatic affinity within 0.05 eV (about 0.5% of an ionisation energy), and in 1 a value changed by over 0.2 eV or only one search found the ion. Of 57 with a transition metal, 54 kept their ionisation energies and adiabatic affinity within 0.05 eV (about 0.5% of an ionisation energy), and in none a value changed by over 0.2 eV or only one search found the ion.", "check_in_a_second_code": "Psi4 1.11 repeated ωB97M-V's single points for 56 small molecules drawn at random, from its own first guess and with no search for the electronic state. Of 99 adiabatic ionisation energies and affinities, 88 agree within 0.02 eV (about 0.2% of an ionisation energy, or 1% of an affinity), and 9 differ by over 0.1 eV. In 8 of those Psi4's total energies are the higher, as they would be if it stopped in a higher state. The median difference is 0.3 meV. ", "ionisation": {"vertical_ionisation_energy": {"eV": {"ωB97M-V": 8.93, "PBE0-D3(BJ)": 8.75, "r²SCAN-D4": 8.64, "B2GP-PLYP-D3(BJ)": 8.92, "CCSD(T)": 9.01}, "agreement": "They agree on its sign, and span 0.37 eV (4% of ωB97M-V's).", "of_which_eV": {"spin–orbit": 0.0}}, "adiabatic_ionisation_energy": {"eV": {"ωB97M-V": 7.2, "PBE0-D3(BJ)": 7.02, "r²SCAN-D4": 6.98, "B2GP-PLYP-D3(BJ)": 7.15, "CCSD(T)": 7.33}, "agreement": "They agree on its sign, and span 0.35 eV (5% of ωB97M-V's).", "of_which_eV": {"zero-point": -0.01, "spin–orbit": 0.0}}, "the_ion's_relaxation_from_the_neutral's_structure_in_ωB97M-V_eV": -1.73, "the_orbital_that_is_emptied_in_ωB97M-V": {"percent_on": {"N 2p": 73, "C 2p": 13, "H 1s": 7, "N 2s": 5}, "rms_radius_Å": 1.5, "without_that_electron_it_is_a": "doublet"}}, "attachment": {"notes": ["At the neutral's structure, tBuNHNH2⁻ isn't bound in these calculations, so no vertical affinity is given.", "No form of tBuNHNH2⁻ was found that holds its electron and lies less than 1 eV above tBuNHNH2, in ωB97X-D3(BJ) and without zero-point energy."]}, "breaking": {"a_threshold_is": "The least energy that an electron has to bring, for two parts at rest in their lowest forms. An ion can appear later than that, since no barrier or rate of breaking is calculated, and attachment happens only at the molecule's resonances, which aren't calculated either. A negative threshold means that the step gives out energy. To break a bond into neutrals or an ion pair, an electron usually has to excite the molecule first, which can take several eV more than the energy given. Only the breaks that are listed were calculated, and another, such as one within a ligand or the loss of H2 or HX, may need less.", "breaks": [{"parts": [{"species": "tBu", "name": "tert-butyl radical", "spins": {"tBu": "doublet", "tBu⁺": "singlet", "tBu⁻": "singlet"}, "in_ωB97M-V_eV": {"adiabatic ionisation energy": 6.61, "adiabatic electron affinity": -0.14}}, {"species": "N2H3", "name": "hydrazinyl radical", "spins": {"N2H3": "doublet"}, "notes": ["Its ions weren't calculated here."]}], "thresholds": [{"bond dissociation energy at 0 K": "tBuNHNH2 → tBu + N2H3", "eV": {"ωB97M-V": 2.72, "PBE0-D3(BJ)": 2.49, "r²SCAN-D4": 2.3, "B2GP-PLYP-D3(BJ)": 2.64, "CCSD(T)": 2.82}, "agreement": "They agree on its sign, and span 0.52 eV (19% of ωB97M-V's).", "of_which_eV": {"zero-point": -0.27, "spin–orbit": 0.0}}, {"dissociative ionisation": "e⁻ + tBuNHNH2 → tBu⁺ + N2H3 + 2 e⁻", "eV": {"ωB97M-V": 9.34, "PBE0-D3(BJ)": 9.23, "r²SCAN-D4": 9.08, "B2GP-PLYP-D3(BJ)": 9.36, "CCSD(T)": 9.62}, "agreement": "They agree on its sign, and span 0.54 eV (6% of ωB97M-V's).", "of_which_eV": {"zero-point": -0.26, "spin–orbit": 0.0}, "dissociation_energy_of_tBuNHNH2⁺_into_these_in_ωB97M-V_eV": 2.14}, {"dissociative attachment": "e⁻ + tBuNHNH2 → tBu⁻ + N2H3", "eV": {"ωB97M-V": 2.86, "PBE0-D3(BJ)": 2.73, "r²SCAN-D4": 2.53, "B2GP-PLYP-D3(BJ)": 2.79, "CCSD(T)": 2.83}, "agreement": "They agree on its sign, and span 0.33 eV (12% of ωB97M-V's).", "of_which_eV": {"zero-point": -0.33, "spin–orbit": 0.0}}]}, {"parts": [{"species": "(CH3)2CNHNH2", "spins": {"(CH3)2CNHNH2": "doublet", "(CH3)2CNHNH2⁺": "singlet", "(CH3)2CNHNH2⁻": "singlet"}, "in_ωB97M-V_eV": {"adiabatic ionisation energy": 5.05, "adiabatic electron affinity, to (CH3)2CNHNH2⁻ (as loosely held pieces)": 1.48}, "notes": ["(CH3)2CNHNH2⁻ has 1 stretched or broken N–N bond (4.66 Å). Without the long bond, its pieces are C3H7N (Hirshfeld charge -0.29) and NH2 (Hirshfeld charge -0.72).", "In the search's def2-SVP, the lowest form with the neutral's bonds is a singlet 1.6 eV higher, which may not be a minimum."]}, {"species": "CH3", "name": "methyl radical", "spins": {"CH3": "doublet", "CH3⁺": "singlet", "CH3⁻": "singlet"}, "in_ωB97M-V_eV": {"adiabatic ionisation energy": 9.74, "adiabatic electron affinity": 0.05}}], "thresholds": [{"bond dissociation energy at 0 K": "tBuNHNH2 → (CH3)2CNHNH2 + CH3", "eV": {"ωB97M-V": 3.44, "PBE0-D3(BJ)": 3.24, "r²SCAN-D4": 3.01, "B2GP-PLYP-D3(BJ)": 3.33, "CCSD(T)": 3.49}, "agreement": "They agree on its sign, and span 0.48 eV (14% of ωB97M-V's).", "of_which_eV": {"zero-point": -0.32, "spin–orbit": 0.0}}, {"dissociative ionisation": "e⁻ + tBuNHNH2 → (CH3)2CNHNH2⁺ + CH3 + 2 e⁻", "eV": {"ωB97M-V": 8.49, "PBE0-D3(BJ)": 8.39, "r²SCAN-D4": 8.22, "B2GP-PLYP-D3(BJ)": 8.4, "CCSD(T)": 8.61}, "agreement": "They agree on its sign, and span 0.39 eV (5% of ωB97M-V's).", "of_which_eV": {"zero-point": -0.26, "spin–orbit": 0.0}, "dissociation_energy_of_tBuNHNH2⁺_into_these_in_ωB97M-V_eV": 1.29}, {"dissociative ionisation": "e⁻ + tBuNHNH2 → (CH3)2CNHNH2 + CH3⁺ + 2 e⁻", "eV": {"ωB97M-V": 13.17, "PBE0-D3(BJ)": 13.23, "r²SCAN-D4": 13.16, "B2GP-PLYP-D3(BJ)": 13.11, "CCSD(T)": 13.29}, "agreement": "They agree on its sign, and span 0.18 eV (1% of ωB97M-V's).", "of_which_eV": {"zero-point": -0.28, "spin–orbit": 0.0}, "dissociation_energy_of_tBuNHNH2⁺_into_these_in_ωB97M-V_eV": 5.98}, {"dissociative attachment": "e⁻ + tBuNHNH2 → (CH3)2CNHNH2⁻ (as loosely held pieces) + CH3", "eV": {"ωB97M-V": 1.96, "PBE0-D3(BJ)": 2.02, "r²SCAN-D4": 1.67, "B2GP-PLYP-D3(BJ)": 1.81, "CCSD(T)": 1.87}, "agreement": "They agree on its sign, and span 0.35 eV (18% of ωB97M-V's).", "of_which_eV": {"zero-point": -0.53, "spin–orbit": 0.0}}, {"dissociative attachment": "e⁻ + tBuNHNH2 → (CH3)2CNHNH2 + CH3⁻", "eV": {"ωB97M-V": 3.38, "PBE0-D3(BJ)": 3.31, "r²SCAN-D4": 3.14, "B2GP-PLYP-D3(BJ)": 3.38, "CCSD(T)": 3.43}, "agreement": "They agree on its sign, and span 0.29 eV (9% of ωB97M-V's).", "of_which_eV": {"zero-point": -0.35, "spin–orbit": 0.0}}, {"ion pair": "e⁻ + tBuNHNH2 → (CH3)2CNHNH2⁺ + CH3⁻ + e⁻", "eV": {"ωB97M-V": 8.44, "PBE0-D3(BJ)": 8.46, "r²SCAN-D4": 8.35, "B2GP-PLYP-D3(BJ)": 8.45, "CCSD(T)": 8.56}, "agreement": "They agree on its sign, and span 0.21 eV (2% of ωB97M-V's).", "of_which_eV": {"zero-point": -0.29, "spin–orbit": 0.0}}]}, {"parts": [{"species": "(CH3)3CNNH2", "spins": {"(CH3)3CNNH2": "doublet", "(CH3)3CNNH2⁺": "singlet", "(CH3)3CNNH2⁻": "singlet"}, "in_ωB97M-V_eV": {"adiabatic ionisation energy": 6.54, "adiabatic electron affinity": 0.02}}, {"species": "H", "name": "hydrogen atom", "spins": {"H": "doublet", "H⁺": "singlet", "H⁻": "singlet"}, "in_ωB97M-V_eV": {"adiabatic ionisation energy": 13.45, "adiabatic electron affinity": 0.76}}], "thresholds": [{"bond dissociation energy at 0 K": "tBuNHNH2 → (CH3)3CNNH2 + H", "eV": {"ωB97M-V": 3.37, "PBE0-D3(BJ)": 3.2, "r²SCAN-D4": 3.13, "B2GP-PLYP-D3(BJ)": 3.3, "CCSD(T)": 3.4}, "agreement": "They agree on its sign, and span 0.27 eV (8% of ωB97M-V's).", "of_which_eV": {"zero-point": -0.37, "spin–orbit": 0.0}}, {"dissociative ionisation": "e⁻ + tBuNHNH2 → (CH3)3CNNH2⁺ + H + 2 e⁻", "eV": {"ωB97M-V": 9.91, "PBE0-D3(BJ)": 9.8, "r²SCAN-D4": 9.76, "B2GP-PLYP-D3(BJ)": 9.84, "CCSD(T)": 9.95}, "agreement": "They agree on its sign, and span 0.19 eV (2% of ωB97M-V's).", "of_which_eV": {"zero-point": -0.31, "spin–orbit": 0.0}, "dissociation_energy_of_tBuNHNH2⁺_into_these_in_ωB97M-V_eV": 2.71}, {"dissociative ionisation": "e⁻ + tBuNHNH2 → (CH3)3CNNH2 + H⁺ + 2 e⁻", "eV": {"ωB97M-V": 16.82, "PBE0-D3(BJ)": 16.84, "r²SCAN-D4": 16.74, "B2GP-PLYP-D3(BJ)": 16.87, "CCSD(T)": 17.01}, "agreement": "They agree on its sign, and span 0.27 eV (2% of ωB97M-V's).", "of_which_eV": {"zero-point": -0.37, "spin–orbit": 0.0}, "dissociation_energy_of_tBuNHNH2⁺_into_these_in_ωB97M-V_eV": 9.62}, {"dissociative attachment": "e⁻ + tBuNHNH2 → (CH3)3CNNH2⁻ + H", "eV": {"ωB97M-V": 3.35, "PBE0-D3(BJ)": 3.34, "r²SCAN-D4": 3.23, "B2GP-PLYP-D3(BJ)": 3.29, "CCSD(T)": 3.28}, "agreement": "They agree on its sign, and span 0.12 eV (4% of ωB97M-V's).", "of_which_eV": {"zero-point": -0.46, "spin–orbit": 0.0}}, {"dissociative attachment": "e⁻ + tBuNHNH2 → (CH3)3CNNH2 + H⁻", "eV": {"ωB97M-V": 2.6, "PBE0-D3(BJ)": 2.62, "r²SCAN-D4": 2.46, "B2GP-PLYP-D3(BJ)": 2.79, "CCSD(T)": 2.68}, "agreement": "They agree on its sign, and span 0.33 eV (13% of ωB97M-V's).", "of_which_eV": {"zero-point": -0.37, "spin–orbit": 0.0}}, {"ion pair": "e⁻ + tBuNHNH2 → (CH3)3CNNH2⁺ + H⁻ + e⁻", "eV": {"ωB97M-V": 9.15, "PBE0-D3(BJ)": 9.22, "r²SCAN-D4": 9.08, "B2GP-PLYP-D3(BJ)": 9.33, "CCSD(T)": 9.23}, "agreement": "They agree on its sign, and span 0.25 eV (3% of ωB97M-V's).", "of_which_eV": {"zero-point": -0.31, "spin–orbit": 0.0}}]}, {"parts": [{"species": "NHtBu", "name": "tert-butylaminyl radical", "spins": {"NHtBu": "doublet", "NHtBu⁺": "singlet", "NHtBu⁻": "singlet"}, "in_ωB97M-V_eV": {"adiabatic ionisation energy, to NHtBu⁺ (rearranged)": 4.91, "adiabatic electron affinity": 0.74}, "notes": ["NHtBu⁺ has 1 stretched or broken C–C bond (2.46 Å) and 1 new C–N contact at a bonding distance (1.47 Å).", "In the search's def2-SVP, the lowest form with the neutral's bonds is a triplet 4.4 eV higher, which may not be a minimum."]}, {"species": "NH2", "name": "amino radical", "spins": {"NH2": "doublet", "NH2⁺": "triplet", "NH2⁻": "singlet"}, "in_ωB97M-V_eV": {"adiabatic ionisation energy": 11.11, "adiabatic electron affinity": 0.67}}], "thresholds": [{"bond dissociation energy at 0 K": "tBuNHNH2 → NHtBu + NH2", "eV": {"ωB97M-V": 2.74, "PBE0-D3(BJ)": 2.63, "r²SCAN-D4": 2.38, "B2GP-PLYP-D3(BJ)": 2.6, "CCSD(T)": 2.68}, "agreement": "They agree on its sign, and span 0.36 eV (13% of ωB97M-V's).", "of_which_eV": {"zero-point": -0.35, "spin–orbit": 0.0}}, {"dissociative ionisation": "e⁻ + tBuNHNH2 → NHtBu⁺ (rearranged) + NH2 + 2 e⁻", "eV": {"ωB97M-V": 7.65, "PBE0-D3(BJ)": 7.57, "r²SCAN-D4": 7.41, "B2GP-PLYP-D3(BJ)": 7.52, "CCSD(T)": 7.71}, "agreement": "They agree on its sign, and span 0.30 eV (4% of ωB97M-V's).", "of_which_eV": {"zero-point": -0.24, "spin–orbit": 0.0}, "dissociation_energy_of_tBuNHNH2⁺_into_these_in_ωB97M-V_eV": 0.45}, {"dissociative ionisation": "e⁻ + tBuNHNH2 → NHtBu + NH2⁺ + 2 e⁻", "eV": {"ωB97M-V": 13.84, "PBE0-D3(BJ)": 13.72, "r²SCAN-D4": 13.46, "B2GP-PLYP-D3(BJ)": 13.69, "CCSD(T)": 13.8}, "agreement": "They agree on its sign, and span 0.38 eV (3% of ωB97M-V's).", "of_which_eV": {"zero-point": -0.41, "spin–orbit": 0.0}, "dissociation_energy_of_tBuNHNH2⁺_into_these_in_ωB97M-V_eV": 6.65}, {"dissociative attachment": "e⁻ + tBuNHNH2 → NHtBu⁻ + NH2", "eV": {"ωB97M-V": 2.0, "PBE0-D3(BJ)": 2.02, "r²SCAN-D4": 1.75, "B2GP-PLYP-D3(BJ)": 1.88, "CCSD(T)": 1.86}, "agreement": "They agree on its sign, and span 0.27 eV (14% of ωB97M-V's).", "of_which_eV": {"zero-point": -0.4, "spin–orbit": 0.0}}, {"dissociative attachment": "e⁻ + tBuNHNH2 → NHtBu + NH2⁻", "eV": {"ωB97M-V": 2.07, "PBE0-D3(BJ)": 2.09, "r²SCAN-D4": 1.84, "B2GP-PLYP-D3(BJ)": 1.96, "CCSD(T)": 1.95}, "agreement": "They agree on its sign, and span 0.25 eV (12% of ωB97M-V's).", "of_which_eV": {"zero-point": -0.36, "spin–orbit": 0.0}}, {"ion pair": "e⁻ + tBuNHNH2 → NHtBu⁺ (rearranged) + NH2⁻ + e⁻", "eV": {"ωB97M-V": 6.98, "PBE0-D3(BJ)": 7.03, "r²SCAN-D4": 6.88, "B2GP-PLYP-D3(BJ)": 6.88, "CCSD(T)": 6.99}, "agreement": "They agree on its sign, and span 0.15 eV (2% of ωB97M-V's).", "of_which_eV": {"zero-point": -0.25, "spin–orbit": 0.0}}]}, {"parts": [{"species": "CH3C(CH2)(CH3)NHNH2", "spins": {"CH3C(CH2)(CH3)NHNH2": "doublet", "CH3C(CH2)(CH3)NHNH2⁺": "singlet", "CH3C(CH2)(CH3)NHNH2⁻": "singlet"}, "in_ωB97M-V_eV": {"adiabatic ionisation energy, to CH3C(CH2)(CH3)NHNH2⁺ (rearranged)": 4.64, "adiabatic electron affinity": 0.61}, "notes": ["CH3C(CH2)(CH3)NHNH2⁺ has 1 stretched or broken C–C bond (2.52 Å) and 1 new C–C contact at a bonding distance (1.54 Å).", "In the search's def2-SVP, the lowest form with the neutral's bonds is a triplet 2.6 eV higher, which may not be a minimum."]}, {"species": "H", "name": "hydrogen atom", "spins": {"H": "doublet", "H⁺": "singlet", "H⁻": "singlet"}, "in_ωB97M-V_eV": {"adiabatic ionisation energy": 13.45, "adiabatic electron affinity": 0.76}}], "thresholds": [{"bond dissociation energy at 0 K": "tBuNHNH2 → CH3C(CH2)(CH3)NHNH2 + H", "eV": {"ωB97M-V": 4.32, "PBE0-D3(BJ)": 4.15, "r²SCAN-D4": 4.07, "B2GP-PLYP-D3(BJ)": 4.23, "CCSD(T)": 4.31}, "agreement": "They agree on its sign, and span 0.25 eV (6% of ωB97M-V's).", "of_which_eV": {"zero-point": -0.4, "spin–orbit": 0.0}}, {"dissociative ionisation": "e⁻ + tBuNHNH2 → CH3C(CH2)(CH3)NHNH2⁺ (rearranged) + H + 2 e⁻", "eV": {"ωB97M-V": 8.95, "PBE0-D3(BJ)": 8.81, "r²SCAN-D4": 8.85, "B2GP-PLYP-D3(BJ)": 8.89, "CCSD(T)": 9.1}, "agreement": "They agree on its sign, and span 0.29 eV (3% of ωB97M-V's).", "of_which_eV": {"zero-point": -0.28, "spin–orbit": 0.0}, "dissociation_energy_of_tBuNHNH2⁺_into_these_in_ωB97M-V_eV": 1.76}, {"dissociative ionisation": "e⁻ + tBuNHNH2 → CH3C(CH2)(CH3)NHNH2 + H⁺ + 2 e⁻", "eV": {"ωB97M-V": 17.77, "PBE0-D3(BJ)": 17.78, "r²SCAN-D4": 17.68, "B2GP-PLYP-D3(BJ)": 17.8, "CCSD(T)": 17.91}, "agreement": "They agree on its sign, and span 0.23 eV (1% of ωB97M-V's).", "of_which_eV": {"zero-point": -0.4, "spin–orbit": 0.0}, "dissociation_energy_of_tBuNHNH2⁺_into_these_in_ωB97M-V_eV": 10.57}, {"dissociative attachment": "e⁻ + tBuNHNH2 → CH3C(CH2)(CH3)NHNH2⁻ + H", "eV": {"ωB97M-V": 3.7, "PBE0-D3(BJ)": 3.67, "r²SCAN-D4": 3.61, "B2GP-PLYP-D3(BJ)": 3.7, "CCSD(T)": 3.66}, "agreement": "They agree on its sign, and span 0.09 eV (2% of ωB97M-V's).", "of_which_eV": {"zero-point": -0.44, "spin–orbit": 0.0}}, {"dissociative attachment": "e⁻ + tBuNHNH2 → CH3C(CH2)(CH3)NHNH2 + H⁻", "eV": {"ωB97M-V": 3.55, "PBE0-D3(BJ)": 3.56, "r²SCAN-D4": 3.39, "B2GP-PLYP-D3(BJ)": 3.72, "CCSD(T)": 3.59}, "agreement": "They agree on its sign, and span 0.33 eV (9% of ωB97M-V's).", "of_which_eV": {"zero-point": -0.4, "spin–orbit": 0.0}}, {"ion pair": "e⁻ + tBuNHNH2 → CH3C(CH2)(CH3)NHNH2⁺ (rearranged) + H⁻ + e⁻", "eV": {"ωB97M-V": 8.19, "PBE0-D3(BJ)": 8.23, "r²SCAN-D4": 8.18, "B2GP-PLYP-D3(BJ)": 8.38, "CCSD(T)": 8.38}, "agreement": "They agree on its sign, and span 0.20 eV (2% of ωB97M-V's).", "of_which_eV": {"zero-point": -0.28, "spin–orbit": 0.0}}]}], "notes": ["Some or all of the channels that give an ion of N2H3 are missing here, and they may need much less than those given."]}, "structures": [{"species": "tBuNHNH2", "spin": "singlet", "starts_relaxed": {"by the learned potential": 32, "by DFT": 2}, "in_ωB97X-D3(BJ)": {"parts": [{"part": "CH3", "count": 1, "distances_Å": {"C–H": [1.101, 1.102, 1.104]}, "Hirshfeld_charge_e": 0.0}, {"part": "C", "count": 1, "distances_Å": {"C–C": 1.537}, "Hirshfeld_charge_e": 0.02}, {"part": "CH3", "count": 2, "distances_Å": {"C–C": 1.53, "C–H": [1.099, 1.101, 1.102]}, "Hirshfeld_charge_e": 0.0}, {"part": "NH", "count": 1, "distances_Å": {"C–N": 1.478, "N–H": 1.017}, "Hirshfeld_charge_e": -0.06}, {"part": "NH2", "count": 1, "distances_Å": {"N–N": 1.42, "N–H": [1.012, 1.016]}, "Hirshfeld_charge_e": 0.02}], "zero_point_energy_eV": 4.541, "atoms_Å": "C 0.000 0.000 0.000; C 0.013 -1.514 0.264; C 0.107 -1.789 1.766; C -1.251 -2.157 -0.314; N 1.148 -2.183 -0.406; N 2.402 -1.614 -0.062; H 0.904 0.475 0.410; H -0.047 0.209 -1.083; H -0.874 0.475 0.473; H 1.048 -1.388 2.168; H -0.734 -1.317 2.300; H 0.082 -2.872 1.957; H -1.327 -1.978 -1.401; H -1.241 -3.245 -0.145; H -2.152 -1.736 0.158; H 0.999 -2.147 -1.411; H 3.103 -2.343 -0.101; H 2.676 -0.869 -0.696"}}, {"species": "tBuNHNH2⁺", "spin": "doublet", "⟨S²⟩_in_ωB97M-V": 0.75, "starts_relaxed": {"by the learned potential": 52, "by DFT": 2}, "in_ωB97X-D3(BJ)": {"parts": [{"part": "CH3", "count": 1, "distances_Å": {"C–H": [1.099, 1.101, 1.103]}, "Hirshfeld_charge_e": 0.1, "Hirshfeld_spin": 0.01}, {"part": "C", "count": 1, "distances_Å": {"C–C": 1.529}, "Hirshfeld_charge_e": 0.05, "Hirshfeld_spin": 0.02}, {"part": "CH3", "count": 2, "distances_Å": {"C–C": 1.535, "C–H": [1.1, 1.101, 1.101]}, "Hirshfeld_charge_e": 0.1, "Hirshfeld_spin": 0.04}, {"part": "NH", "count": 1, "distances_Å": {"C–N": 1.494, "N–H": 1.016}, "Hirshfeld_charge_e": 0.25, "Hirshfeld_spin": 0.5}, {"part": "NH2", "count": 1, "distances_Å": {"N–N": 1.312, "N–H": [1.013, 1.013]}, "Hirshfeld_charge_e": 0.4, "Hirshfeld_spin": 0.42}], "zero_point_energy_eV": 4.527, "atoms_Å": "C 0.000 0.000 0.000; C -0.320 -1.390 0.551; C -0.402 -1.390 2.085; C -1.587 -1.968 -0.083; N 0.775 -2.329 0.162; N 2.043 -1.991 0.204; H 0.860 0.471 0.504; H 0.167 -0.021 -1.088; H -0.861 0.655 0.193; H 0.534 -1.030 2.537; H -1.215 -0.719 2.397; H -0.623 -2.395 2.475; H -1.525 -1.965 -1.181; H -1.777 -2.996 0.266; H -2.450 -1.356 0.215; H 0.592 -3.328 0.174; H 2.263 -1.006 0.121; H 2.733 -2.684 -0.059"}}], "run_times": ["search over shapes, conformers and spins, with the learned potential OrbMol-v2, 5 runs (5 to 18 atoms): 17 to 52 s each on 4 vCPUs (AMD EPYC).", "ωB97X-D3(BJ) relaxations of a neutral species, with its vibrations, and its single points in four functionals and with spin–orbit coupling, and its ions at that structure, its Hartree–Fock orbitals and its dipole in small fields, in PySCF, 3 runs (17 to 18 atoms): 447 to 781 s each on 8 vCPUs (AMD EPYC).", "CCSD(T) in a quadruple-zeta basis, in PySCF, 14 runs (17 to 18 atoms): 161 to 1,921 s each on 16 vCPUs (AMD EPYC, Intel Xeon).", "search over the ions' shapes, conformers and spins, with the learned potential OrbMol-v2, 8 runs (3 to 18 atoms): 16 to 260 s each on 4 vCPUs (AMD EPYC, Intel Xeon).", "ωB97X-D3(BJ) relaxations of a cation, with its vibrations, and its single points in four functionals and with spin–orbit coupling, in PySCF, 3 runs (17 to 18 atoms): 418 to 453 s each on 8 vCPUs (AMD EPYC).", "ωB97X-D3(BJ) relaxations of an anion, in PySCF (18 atoms): 152 s on 8 vCPUs (AMD EPYC).", "ωB97X-D3(BJ) relaxations of a neutral species, with its vibrations, and its single points in four functionals and with spin–orbit coupling, and its ions at that structure, its Hartree–Fock orbitals and its dipole in small fields, in PySCF, 6 runs (1 to 15 atoms): 6 to 925 s each on 4 vCPUs (AMD EPYC).", "CCSD(T) in a quadruple-zeta basis, in PySCF, 14 runs (13 to 15 atoms): 47 to 1,075 s each on 8 vCPUs (AMD EPYC).", "ωB97X-D3(BJ) relaxations of a cation, with its vibrations, and its single points in four functionals and with spin–orbit coupling, in PySCF, 6 runs (1 to 15 atoms): 4 to 662 s each on 4 vCPUs (AMD EPYC).", "ωB97X-D3(BJ) relaxations of an anion, with its vibrations, and its single points in four functionals and with spin–orbit coupling, in PySCF, 6 runs (1 to 15 atoms): 4 to 575 s each on 4 vCPUs (AMD EPYC).", "ωB97X-D3(BJ) relaxations of a neutral species, with its vibrations, and its single points in four functionals and with spin–orbit coupling, in PySCF (5 atoms): 61 s on 4 vCPUs (AMD EPYC).", "CCSD(T) in a quadruple-zeta basis, in PySCF, 10 runs (1 to 5 atoms): 4 to 15 s each on 4 vCPUs (AMD EPYC).", "ωB97X-D3(BJ) relaxations of an anion, with its vibrations, and its single points in four functionals and with spin–orbit coupling, in PySCF, 2 runs (17 atoms): 407 to 487 s each on 8 vCPUs (AMD EPYC)."]}